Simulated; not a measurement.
{"material": "amorphous Si₆₄Sr₂₉Al₇ oxide", "nominal_atomic_percent": {"Al": 2.62, "O": 62.62, "Si": 23.93, "Sr": 10.84}, "how_its_cells_were_made": "The learned potential PET-MAD-S 1.6 cooled 6 melts of about 99 atoms (starting temperature 3400 to 4200 K) at 75 to 93 K/ps, with its pressure corrected to DFT's, to 45% of their starting temperature, and then to 300 K in a few ps. VASP, in r²SCAN+rVV10 without spin, then relaxed each glass's atoms and volume at 0 K. Springs kept the hot anions from pairing. So fast a quench leaves more disorder than a real glass has, and the composition may really crystallise or unmix.", "cell": "Number 5 of 6. One cell's values scatter about the glass's.", "atoms_in_the_cell": {"Al": 2, "O": 62, "Si": 24, "Sr": 11}, "structure": {"method": "A learned potential's quench, last relaxed in r²SCAN+rVV10 by our DFT code.", "cubic_cell_side_angstrom": 11.418, "positions_angstrom": {"Al": [[5.26, 2.04, 11.36], [3.27, 7.01, 4.15]], "O": [[0.5, 9.71, 3.02], [2.89, 10.15, 1.95], [6.92, 10.52, 9.88], [9.01, 0.26, 8.57], [4.49, 9.73, 9.27], [0.97, 0.36, 1.4], [7.39, 5.16, 6.33], [4.82, 0.43, 10.81], [6.13, 8.01, 7.74], [10.71, 7.44, 2.59], [9.32, 6.7, 5.36], [7.53, 11.02, 1.71], [9.38, 6.71, 0.07], [7.27, 5.44, 0.97], [3.55, 7.63, 7.98], [6.89, 2.5, 10.73], [1.89, 2.29, 9.39], [11.06, 5.04, 3.62], [5.33, 4.22, 5.2], [0.68, 5.35, 1.52], [1.96, 0.24, 3.93], [3.77, 8.64, 4.02], [9.83, 1.79, 6.63], [9.23, 10.86, 10.99], [7.75, 0.18, 6.33], [5.28, 1.28, 5.82], [7.45, 2.67, 5.36], [10.15, 10.52, 6.42], [5.3, 2.32, 1.64], [4.48, 8.17, 1.46], [6.9, 0.62, 3.91], [8.21, 3.02, 8.35], [8.76, 4.35, 10.46], [1.43, 9.0, 8.95], [5.25, 10.43, 2.84], [4.12, 3.13, 10.58], [9.91, 4.41, 6.73], [2.5, 6.46, 10.82], [0.12, 2.71, 2.25], [9.79, 0.91, 1.59], [3.05, 0.28, 6.89], [3.0, 3.45, 4.16], [3.3, 5.81, 5.52], [1.59, 6.86, 3.7], [1.42, 8.02, 6.41], [5.47, 0.46, 8.21], [0.77, 4.51, 10.24], [0.46, 8.73, 0.52], [4.09, 2.59, 7.86], [7.47, 9.3, 3.89], [11.31, 2.12, 11.13], [9.61, 4.33, 1.48], [9.64, 9.59, 1.8], [10.87, 2.92, 8.66], [7.51, 4.68, 3.67], [1.2, 6.43, 8.46], [5.12, 7.33, 10.06], [2.98, 4.65, 8.83], [4.2, 5.77, 3.24], [9.02, 6.61, 7.95], [8.9, 9.07, 9.05], [6.42, 4.75, 9.29]], "Si": [[0.42, 6.31, 2.83], [4.89, 8.22, 8.74], [6.85, 1.18, 5.44], [1.59, 10.86, 2.63], [5.42, 11.04, 9.58], [11.28, 1.5, 1.2], [4.35, 1.08, 7.2], [9.28, 0.3, 6.97], [3.92, 4.67, 4.44], [6.96, 4.21, 5.06], [0.49, 2.95, 9.87], [1.92, 7.9, 7.91], [11.09, 8.88, 1.87], [4.16, 9.25, 2.57], [11.07, 4.23, 2.16], [8.76, 5.28, 0.37], [8.92, 5.77, 6.61], [1.9, 5.56, 9.69], [8.51, 10.51, 9.58], [7.47, 3.62, 9.7], [3.32, 3.07, 9.21], [9.04, 10.93, 1.15], [9.65, 3.06, 7.63], [6.85, 10.55, 3.15]], "Sr": [[7.54, 2.81, 2.02], [8.22, 6.96, 3.09], [7.49, 7.03, 9.73], [8.27, 8.78, 6.51], [0.69, 5.74, 5.94], [2.79, 8.92, 11.08], [5.03, 5.45, 7.5], [1.21, 10.5, 6.0], [4.03, 1.43, 3.5], [4.71, 5.83, 0.6], [10.82, 7.85, 9.88]]}}, "density": {"method": "The volume that VASP's r²SCAN+rVV10 gave after the learned potential's quench.", "known_error": "It was 4% from the measured density (root mean square) in 45 oxide glasses and dense films.", "g_per_cm3": 2.99}, "thermal_conductivity": {"method": "Calculated by the harmonic theory of Allen and Feldman, in r²SCAN+rVV10 without spin, by our plane-wave PAW DFT code. That relaxed the cell's atoms again at its volume, to 0.003 eV/Å, and found its force constants by perturbation theory, at 500 eV and Γ. They were interpolated to 4×4×4 wavevectors, with the long-ranged forces of the Born charges. A mode's diffusivity sums its couplings to the others by the heat flux, and we gave that sum's delta function a Gaussian's standard deviation of 1.3 meV, which is four spacings of the lower half of the modes. The modes have Bose–Einstein statistics, and the structure is frozen at every temperature. Anharmonicity, the long free paths of sound waves, any electrons' heat and a film's interfaces are left out.", "known_error": "It usually reads low, and it failed its check on films. For about 55 bulk oxide glasses at room temperature, it gave a median 0.8 of the measured value, and 0.65 to 1.1 for eight in ten. About a quarter of those were measured as diffusivities, which we multiplied by our own heat capacities. For 19 oxide and nitride films the median was 0.8 too, but that range was 0.5 to 1.6, and it predicted the changes between one laboratory's films no better than assuming none. In–Zn and In–Ga–Zn oxides read 0.45 to 0.75, and no oxide of Hf or Zr could be checked. Other temperatures are nearly unchecked, and the cold values can be much lower still, as Si₃N₄'s was at 100 K.", "at_300_k_w_per_m_k": 0.671, "along_x_y_and_z_at_300_k_w_per_m_k": [0.726, 0.716, 0.571], "by_temperature_w_per_m_k": {"100 K": 0.382, "150 K": 0.497, "200 K": 0.575, "250 K": 0.63, "300 K": 0.671, "400 K": 0.728, "500 K": 0.763, "600 K": 0.787}}, "dielectric_response": {"method": "Perturbation theory in r²SCAN+rVV10 by our DFT code, on a shifted 2×2×2 mesh, with the ions' part from the harmonic modes at Γ. One soft mode can dominate that part in a cell.", "known_error": "These weren't themselves checked against measurements. In 356 oxide cells both constants were a median 2% above those of a method in VASP, whose static constant erred by about 25% against measured oxides. That one was 1.6 to 1.8 times too high for five of nine films with much La or Zr, and only 0.4 to 0.6 of the four highest measured constants, those of Nb₂O₅, SrTa₂O₆, LaLuO₃ and a bismuth borate.", "electronic_dielectric_constant": 2.44, "static_dielectric_constant": 6.65, "mean_born_charges_e": {"Al": 2.54, "O": -1.69, "Si": 3.06, "Sr": 2.4}}, "run_times": ["r²SCAN+rVV10 relaxation, perturbation theory with a field and Allen–Feldman sums in our DFT code (99 atoms): 517 s on 16 vCPUs (AMD EPYC)."]}